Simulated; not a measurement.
{"formula": "GeMoO4", "space_group": "I4_1md", "property": "lattice thermal conductivity", "of": {"temperature_K": 600}, "method": {"name": "the phonons' Boltzmann equation with three-phonon, four-phonon and isotope scattering but none by spins, and wave-like tunnelling between branches, on forces from r²SCAN+U", "program": "The DFT code, phono3py 4.13 and FourPhonon 1.3, with our own scripts for the force constants", "known_error": "Our test against measurement left out runs that failed such a check."}, "notes": ["The crystal is taken as perfectly ordered, and any mixing of its elements on one kind of site, as in a solid solution, would usually lower the conductivity, and greatly if their masses differ widely.", "The forces are those of the ferromagnetic state that was calculated, at 0 K. Heat that the spins carry is left out, and so is their scattering of phonons. That scattering would lower the lattice's part, above all where the spins are disordered. In our test at 300 K, MnF₂, MnO and MnTe, and NiO and Fe₂O₃ with a U, came out at 0.7 to 1.4 times their measured conductivities, but Cr₂O₃ at 3.4 times.", "An element's sites are numbered in the order in which the structure lists them.", "Wavevectors q are in the reciprocal axes of the conventional cell.", "The remaining notes are on the crystal's structure and ground state.", "The gap in r²SCAN+U may be too narrow, but a U on Mo or W can also open a gap in a crystal that is really a metal.", "r²SCAN+U can choose the wrong magnetic order, or give one to a crystal that really has none."], "caution": "Some of these results are doubtful; see the notes after them.", "structure": {"cell": {"a": 6.404, "c": 6.113}, "sites": [["Ge", "4a", 0, 0, 0], ["Mo", "4a", 0, 0, 0.4978], ["O", "8b", 0, 0.304, 0.0169], ["O", "8b", 0, 0.3067, 0.485]], "relaxed_in": "r²SCAN+U (U = 2.7 eV on Mo)", "starting_structure": "a calculated one from the Alexandria database"}, "values": {"conductivity_W_per_m_K": null}, "ground_state": {"method": "r²SCAN+U", "program": "dft", "energy_above_hull_meV_per_atom": 32, "magnetic_order": "ferromagnetic"}, "notes_on_the_results": {"notes": ["The conductivity isn't settled, since the fitted force constants miss the harmonic forces by 5.0%, where the limit is 5%. That is a failure of the fit, which in a magnet or a metal can come of the electrons changing their state as the atoms move.", "The fitted force constants miss the cubic forces by 28.9%, where the limit is 25%. That is a failure of the fit, which in a magnet or a metal can come of the electrons changing their state as the atoms move. The solution itself came to 7.53 W/(m K), as a mean over directions. That and the figures below may be far off, and count as no values. The force constants were fitted to the forces in 118 randomly displaced supercells, with Born charges found by perturbation theory with PBEsol+U, on the crystal as relaxed in that, with a U of 4.38 eV on Mo.", "By direction, the solution came to 6.55 W/(m K) in the plane of a and b, and 9.49 along c.", "The heat capacity is 3.62 MJ/(m³ K). In displacements as large as classical thermal motion's, the cubic forces are 18% of the harmonic ones. The strongest bonds set that figure, which says little of a loosely held atom. Over all the modes, most of which carry little heat, the phonons' widths are on average 3.2% of their frequencies. Four-phonon collisions make 5% of the scattering of those that carry the heat.", "Half of the heat is carried by phonons below 109 cm⁻¹, and nine tenths below 329, in a spectrum that reaches 785. Half is carried by free paths of over 12 nm, in modes that hold 1.7% of the heat capacity. Half is carried by phonons that are faster than 4.0 km/s, and half by those that live longer than 2.5 ps. These medians follow whichever modes still carry the heat, so more scattering can raise them.", "By frequency, in steps of 50 cm⁻¹ from zero, the shares of the heat are 9, 37, 20, 7, 10, 5, 4 and 3%, with 4% above 400. By branch, counted from the lowest at each wavevector, the first 6 carry 25, 21, 22, 2, 4 and 3%, and the other 30 together 24%.", "These are the 8 modes with the largest shares of the heat on this mesh of 686 wavevectors, each with its number of equivalent wavevectors, its frequency, speed and lifetime, and their joint share: branch 3 at q = (0, 0, 1/7), ×2, 72 cm⁻¹, 9.1 km/s, 24 ps, 5.6%; branch 1 at q = (1/7, 0, 0), ×4, 21 cm⁻¹, 2.8 km/s, 86 ps, 3.6%; branch 3 at q = (1/7, 0, 1/7), ×8, 89 cm⁻¹, 8.0 km/s, 5.5 ps, 3.2%; branch 3 at q = (1/7, 0, 0), ×4, 66 cm⁻¹, 8.6 km/s, 6.3 ps, 2.4%; branch 2 at q = (1/7, 0, 1/7), ×8, 56 cm⁻¹, 5.1 km/s, 9.1 ps, 2.1%; branch 3 at q = (1/7, 1/7, 1/7), ×8, 99 cm⁻¹, 7.5 km/s, 4.5 ps, 2.1%; branch 1 at q = (1/7, 0, 1/7), ×8, 36 cm⁻¹, 3.5 km/s, 15 ps, 1.6%; branch 1 at q = (1/7, 1/7, 1/7), ×8, 57 cm⁻¹, 4.2 km/s, 11 ps, 1.6%. The modes nearest Γ also stand for the longer waves that the mesh misses, so their shares, and those of the lowest frequencies, depend on the mesh.", "It would be 5% higher without four-phonon scattering, 1% higher with one isotope of each element, and 1% higher by relaxation times. Tunnelling between modes gives 12% of it, or 0.87 W/(m K), which is left out of the shares of the heat above. Our own correction for the longest sound waves, which phono3py's mesh samples poorly, gives 10% of the conductivity. In grains of 100 nm, whose walls scatter every phonon, it is 6.17 W/(m K), or 82% as much. Of the heat in those grains, tunnelling aside, half is carried below 132 cm⁻¹ and nine tenths below 346, and the lowest three branches carry 61%. With the bulk crystal's tunnelling, the conductivity within such a grain is 5.43 W/(m K) along a, 5.43 along b and 7.64 along c. Tunnelling isn't calculated again for the mean values without four-phonon scattering, with one isotope of each element and in grains, but is held at 0.87 W/(m K).", "By the fitted force constants, the lowest optical mode at Γ is 162 cm⁻¹, moving the atoms mostly perpendicular to c, with 100% of its kinetic energy on O (57% on O1 and 43% on O2); and the lowest mode of the waves that double the cell, at the zone-boundary point q = (0, 0, 1), is 89 cm⁻¹, moving the atoms mostly perpendicular to c, with 61% of its kinetic energy on Mo, 26% on Ge and 14% on O (10% on O2).", "A separate calculation of its harmonic spectrum, by frozen waves, found no imaginary mode at its own wavevectors.", "The remaining notes are on the crystal's structure and ground state.", "The gap depends on the magnetic order: on the k-points of the final runs in r²SCAN+U, an order with opposed spins at +10.7 meV per Mo has a gap about 0.5 eV wider than the given order's."]}, "run_times": {"this_property": ["Drawing of randomly displaced supercells: 2 s on 4 vCPUs (AMD EPYC).", "r²SCAN+U single point, 122 runs (spin-polarised): from 41 s (36 atoms, 45 k-points) to 5.3 min (60 atoms, 96 k-points) on 16 vCPUs, summing to 3.1 h.", "PBEsol+U single point, 10 runs (12 atoms, spin-polarised): from 5 s (45 k-points, light settings) to 15 s (72 k-points) on 4 vCPUs (AMD EPYC), summing to 92 s.", "PBEsol+U search for the lowest filling of the orbitals, 2 runs (12 atoms, 3×3×3 k-mesh, spin-polarised, light settings): 4 to 16 s each on 4 vCPUs (AMD EPYC).", "PBEsol+U relaxation (12 atoms, 192 k-points, spin-polarised, 6 steps): 29 s on 4 vCPUs (AMD EPYC).", "PBEsol+U single point with band energies (12 atoms, 7×7×7 k-mesh, bands at 95 k-points, spin-polarised): 13 s on 16 vCPUs (AMD EPYC).", "PBEsol+U single point with band energies (12 atoms, 7×7×7 k-mesh, bands at 12 k-points, spin-polarised): 17 s on 4 vCPUs (AMD EPYC).", "PBEsol+U DFPT permittivity and Born charges with their ground state (12 atoms, 192 k-points, 384-point k-mesh for the field's response in a reduced basis, 640-point k-mesh for the sum of the electric susceptibility, spin-polarised): 1.9 min on 16 vCPUs (AMD EPYC).", "phono3py and FourPhonon, phonon Boltzmann transport with three-phonon scattering and randomly sampled four-phonon processes, after a fit of force constants to given forces (12 atoms, 686 three-phonon q-points): 2.8 min on 16 vCPUs (Intel Xeon).", "Together these used 52 vCPU-hours."]}}